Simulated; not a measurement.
{"fragment": "CH3Cl", "formula": "CH3Cl", "face": "D0₂₃-ZrAl₃(110)", "about": "Part of a network of reactions for the thermal atomic layer deposition of ZrAl3 on itself. The slab was cut from the crystal at rev-vdW-DF2's lattice (a = 4.007, c = 17.296 Å), and is 8.6 Å thick, with its lowest 57% of atoms held and Al outermost. In rev-vdW-DF2 it had the lowest surface energy of 26 endings of 5 low-index faces that aren't polar, each in its smallest cell, at chemical potentials midway between those of the film's equilibria with its two neighbouring solids. In rev-vdW-DF2's tests of this slab with Cl, CO and an adatom, a finer k-mesh than the energies' moved an energy of adsorption by up to 0.03 eV (1.9%), a wider cell (where the site was the same) by 0.01 eV (0.7%), and more held layers by 0.05 eV (3.6%), where the percentages are of those energies' mean size. The film is taken to be this form of the crystal, though it may grow in another, or be amorphous.", "method": "Plane-wave PAW DFT. rev-vdW-DF2 made the structures and vibrations, from starts that learned potentials proposed, and r²SCAN+rVV10, optB88-vdW and RPBE are single points on those structures. optB88-vdW is close kin to rev-vdW-DF2, so their agreement shows little, and RPBE has no dispersion, so it binds large fragments too weakly. A star marks what is adsorbed. Each fragment is alone in its cell on a clean face, where a film that grows is crowded and rough. Energies are electronic, with no zero-point energy unless they say so. The slab is Al66Zr18, with its lowest 48 atoms held, in a cell of 1.47 nm² by 25 Å, with a dipole correction. Its k-mesh is 2×2 shifted for structures and 3×3 shifted for energies, which are extrapolated from a Gaussian smearing of 0.2 eV. Each energy had a search for lower electronic states. rev-vdW-DF2's also tested for a magnet, and the other methods have spin only where it found one. Free molecules and solids were relaxed in rev-vdW-DF2 too, in cells and meshes of their own, and each method has one cutoff for them and the slab. Atoms count as bonded within 1.22 times the sum of their covalent radii plus 0.1 Å, and hollows of different stacking aren't told apart. Wavenumbers are with the slab held still, so by the reduced mass the stretch of a bond to one of its atoms is too low, by up to about half where that atom is much the lighter.", "search": "The learned potential PET-MAD relaxed 40 starts, which were made by docking it at random sites. It then tried 16 changes to the lowest. Another learned potential relaxed 96 more starts. DFT relaxed 5 of the proposed structures.", "known_errors": ["Against 9 binding energies of H, O and small molecules on Ru, Rh and Ir, derived from measurements, the mean absolute error was 0.33 eV (29% of the mean size) in rev-vdW-DF2, 0.49 (43%) in r²SCAN+rVV10, 0.33 (29%) in optB88-vdW and 0.29 (25%) in RPBE. In rev-vdW-DF2, all of them were too strong. RPBE's error is mostly that of NH₃ and two alkanes, which it binds too weakly or not at all. In rev-vdW-DF2, 7 differences between them of over 0.2 eV (0.61 on average) were 25% off, and 100% had the right sign. So rev-vdW-DF2 missed our pass mark (0.2 eV and 25%, with differences under 50% off and 85% right in sign). Trends between faces are barely tested. No measured case had a halogen, a precursor or a large ligand, or was on Mo or a compound.", "A random 75 early fragments were searched again, about three times as hard and from another seed. In rev-vdW-DF2 that found a state over 0.1 eV lower (3% of a mean formation energy) in 6 of them, by at most 0.8 eV. The larger ones among them had had about 50 to 65 starts on PET-MAD, where later ones have 112."], "adsorption_energy_eV": {"reaction": "CH3Cl(g) → CH3Cl*", "rev-vdW-DF2": -0.37, "r²SCAN+rVV10": -0.38, "optB88-vdW": -0.4, "RPBE": 0.01, "range": "0.41 eV, 141% of their mean size (0.03 eV without RPBE)", "signs": "too near zero to tell"}, "formation_energy_eV": {"reaction": "CH4(g) + HCl(g) → CH3Cl* + H2(g)", "rev-vdW-DF2": 0.47, "r²SCAN+rVV10": 0.56, "optB88-vdW": 0.42, "RPBE": 0.95, "range": "0.53 eV, 88% of their mean size (0.14 eV without RPBE)", "signs": "agree"}, "desorption": {"about": "Whole, by detailed balance with an ideal gas, assuming that every collision sticks with no barrier, on 15 sites a nm². It may react sooner. The adsorbate's atoms vibrate harmonically on a rigid slab, with imaginary modes and those under 50 cm⁻¹ raised to that, which understates the entropy of what is loosely bound.", "°C": [200, 300, 400], "rev-vdW-DF2_zero_point_change_on_adsorbing_eV": 0.02, "free_energy_of_adsorption_at_10_Pa_eV": {"rev-vdW-DF2": [0.66, 0.85, 1.05], "r²SCAN+rVV10": [0.64, 0.84, 1.04], "optB88-vdW": [0.62, 0.82, 1.02]}, "log10_rate_constant_per_s": {"rev-vdW-DF2": [11.0, 11.5, 11.8], "r²SCAN+rVV10": [10.9, 11.4, 11.8], "optB88-vdW": [10.7, 11.2, 11.6], "range": [0.3, 0.3, 0.2]}, "unbound_at_this_structure_or_too_weakly_bound_for_a_rate_in": ["RPBE"]}, "in_rev-vdW-DF2": {"bonded": "Cl to 1 Al", "bonds_to_the_slab_Å": {"Cl5–Al(s)": [2.72]}, "own_bonds_Å": {"C1–H2": 1.09, "C1–H3": 1.09, "C1–H4": 1.1, "C1–Cl5": 1.81}, "bader_charge_e": -0.07, "bader_charges_e": {"C1": 0.1, "H2": 0.06, "H3": 0.06, "H4": 0.06, "Cl5": -0.35}, "work_function_eV": {"clean": 4.21, "with_it": 3.81}, "largest_move_of_a_slab_atom_Å": 0.05, "wavenumbers_cm-1": "18i 36 51 65 78 134 653 990 998 1318 1415 1417 2949 3057 3092", "poses_and_their_eV_above_it_on_the_structures_mesh": [["Cl to 1 Al", 0.0], ["Cl to 1 Al", 0.02]], "structure_Å": "C1 0.00 0.00 3.04; H2 0.95 0.21 3.54; H3 -0.85 0.08 3.73; H4 -0.14 0.64 2.16; Cl5 0.06 -1.71 2.45; Al(s) 0.16 -1.65 -0.26"}, "run_times": ["a search for a fragment's poses with the learned potential PET-MAD (89 atoms): 188 s on 16 vCPUs (Intel Xeon).", "relaxations with a learned potential, and not DFT (89 atoms): 8 s on one shared H100.", "rev-vdW-DF2 relaxation of a slab, 6 runs (84 to 89 atoms): 34 to 506 s each on 16 vCPUs (AMD EPYC, Intel Xeon).", "rev-vdW-DF2 single point on a slab, with a search for lower electronic states, 3 runs (84 to 89 atoms): 63 to 329 s each on 16 vCPUs (AMD EPYC, Intel Xeon).", "r²SCAN+rVV10 single point on a slab, with a search for lower electronic states, 2 runs (84 to 89 atoms): 99 to 227 s each on 16 vCPUs (AMD EPYC).", "optB88-vdW single point on a slab, with a search for lower electronic states, 2 runs (84 to 89 atoms): 41 to 56 s each on 16 vCPUs (AMD EPYC).", "RPBE single point on a slab, with a search for lower electronic states, 2 runs (84 to 89 atoms): 31 to 35 s each on 16 vCPUs (AMD EPYC).", "rev-vdW-DF2 force constants of an adsorbate by finite differences in the DFT code (89 atoms): 533 s on 16 vCPUs (AMD EPYC)."]}